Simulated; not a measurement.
{"material": "amorphous Sc₀.₈Nd₀.₂O₁.₂₉N₀.₁₄ on 4H-SiC", "family": "amorphous insulators on GaN and silicon carbide", "design": {"channel": "4H-SiC", "host": "Sc", "guest": "Nd", "share": 0.2, "nitrogen": 0.1}, "what": "one periodic stack of amorphous Sc₀.₈Nd₀.₂O₁.₂₉N₀.₁₄ and 4H-SiC(0001), with two interfaces", "formula": "Nd8Sc33C120H24N7O63Si120", "method": "Quenched from the melt with the learned potential PET-MAD, and partly relaxed in r²SCAN (our DFT code) with the channel's inner planes held. The barriers use this stack's line-up, HSE06 edges for the channel, and dielectric-dependent PBE0 edges for the vibrating glass. The channel is two mirrored halves, whose backs are capped with hydrogen and face each other across a gap.", "check_against_measurements": {"summary": "Barriers for holes were compared with 18 photoemission values from three groups, mostly of simple oxides on GaN. A change of insulator within one group's values was 0.63 eV off, against 1.03 eV for predicting no change, but among the metal oxides alone it was hardly better than predicting no change. Barriers for electrons failed the same check (1.6 eV off, no better than no change), and oxynitrides, the interface's own dipole and the other properties are unchecked.", "properties": {"barrier for holes": {"bar": "missed, with an error in a change of 0.63 eV, where 0.5 was allowed and predicting no change gives 1.03", "least_change_taken_as_resolved": "0.65 eV"}}, "failed": {"barrier for electrons": "an error in a change of 1.63 eV, against a bar of 0.50 and 1.60 for predicting no change"}}, "known_limit": "Against 12 measured cases on GaN and SiC, ten of this method's conduction edges were within about 0.8 eV, as often high as low. MgO's was about 3 eV too low, and that of an oxide of Al and Ti 1.5 eV too high. So a change in the barrier for electrons between insulators was no better than predicting none. Where our DFT code holds a lanthanide's 4f shell in the core, it uses pslibrary's PAW files with an added f projector. That projector was set by agreement with VASP, so a repeat in VASP isn't wholly independent.", "caveats": ["The learned potential treated Nd as La. DFT has Nd with its 4f shell in the core, so the edges leave out any 4f levels.", "By our own rule, a cell is partly crystallised if its cations' strongest Bragg peak is over half a perfect crystal's. Glassy ones have 0.15 to 0.4 of it, and some lie between.", "The hybrid's gaps of these glasses can miss those of real films by about 2 eV either way. Silica's is 9.9 eV against a measured 8.9 (Afanas'ev and Stesmans, 2000), and MgO's barriers on GaN are 2.3 eV for holes and 0.1 for electrons, against a measured 1.2 and 2.8 (Supardan and colleagues, 2019)."], "quench_ps": 13.8, "partly_crystallised": false, "strongest_bragg_peak_of_the_cations": 0.382, "barriers_ev": {"electrons": 0.856, "holes": 0.793}, "r2scan_gap_at_one_k_point_ev": 1.59, "largest_force_left_ev_angstrom": 0.139, "structure_from_learned_potential": {"lattice_angstrom": [[9.228, 5.328, 0.0], [-9.228, 5.328, 0.0], [0.0, 0.0, 45.869]], "sites_fractional": [["Si", 0.0018, 0.4999, 0.5983], ["Si", 0.1675, 0.8328, 0.5966], ["Si", 0.0018, 0.0015, 0.5972], ["Si", 0.1679, 0.3342, 0.5975], ["Si", 0.3336, 0.6663, 0.5974], ["Si", 0.3339, 0.1661, 0.5964], ["Si", 0.4976, 0.5, 0.5958], ["Si", 0.6698, 0.8351, 0.5973], ["Si", 0.5035, 0.0017, 0.5981], ["Si", 0.6669, 0.3332, 0.5985], ["Si", 0.8356, 0.6688, 0.5962], ["Si", 0.8342, 0.1681, 0.5983], ["C", 0.1671, 0.6664, 0.5839], ["C", 0.3345, 0.9992, 0.5836], ["C", 0.1673, 0.1679, 0.5837], ["C", 0.3314, 0.5001, 0.5832], ["C", 0.501, 0.8328, 0.584], ["C", 0.5011, 0.3335, 0.5837], ["C", 0.6675, 0.6671, 0.5835], ["C", 0.8357, 0.0025, 0.584], ["C", 0.6692, 0.1686, 0.5841], ["C", 0.8346, 0.5, 0.5844], ["C", 0.0023, 0.8356, 0.5834], ["C", 0.0007, 0.3333, 0.5844], ["Si", 0.1667, 0.6665, 0.5426], ["Si", 0.3336, 0.9997, 0.5425], ["Si", 0.1665, 0.1669, 0.5425], ["Si", 0.3326, 0.5, 0.5422], ["Si", 0.5, 0.8332, 0.5428], ["Si", 0.5005, 0.3331, 0.5425], ["Si", 0.6667, 0.6669, 0.5424], ["Si", 0.8336, 0.0007, 0.5427], ["Si", 0.6673, 0.1671, 0.5429], ["Si", 0.8334, 0.4995, 0.5429], ["Si", 0.0005, 0.834, 0.5423], ["Si", 0.9998, 0.3332, 0.5429], ["C", 0.1667, 0.5, 0.5289], ["C", 0.3333, 0.8333, 0.5289], ["C", 0.1667, 1.0, 0.5289], ["C", 0.3333, 0.3333, 0.5289], ["C", 0.5, 0.6667, 0.5289], ["C", 0.5, 0.1667, 0.5289], ["C", 0.6667, 0.5, 0.5289], ["C", 0.8333, 0.8333, 0.5289], ["C", 0.6667, 1.0, 0.5289], ["C", 0.8333, 0.3333, 0.5289], ["C", 0.0, 0.6667, 0.5289], ["C", 0.0, 0.1667, 0.5289], ["Si", 0.1667, 0.5, 0.4877], ["Si", 0.3333, 0.8333, 0.4877], ["Si", 0.1667, 1.0, 0.4877], ["Si", 0.3333, 0.3333, 0.4877], ["Si", 0.5, 0.6667, 0.4877], ["Si", 0.5, 0.1667, 0.4877], ["Si", 0.6667, 0.5, 0.4877], ["Si", 0.8333, 0.8333, 0.4877], ["Si", 0.6667, 1.0, 0.4877], ["Si", 0.8333, 0.3333, 0.4877], ["Si", 0.0, 0.6667, 0.4877], ["Si", 0.0, 0.1667, 0.4877], ["C", 0.1667, 0.6667, 0.4739], ["C", 0.3333, 0.0, 0.4739], ["C", 0.1667, 0.1667, 0.4739], ["C", 0.3333, 0.5, 0.4739], ["C", 0.5, 0.8333, 0.4739], ["C", 0.5, 0.3333, 0.4739], ["C", 0.6667, 0.6667, 0.4739], ["C", 0.8333, 0.0, 0.4739], ["C", 0.6667, 0.1667, 0.4739], ["C", 0.8333, 0.5, 0.4739], ["C", 0.0, 0.8333, 0.4739], ["C", 0.0, 0.3333, 0.4739], ["Si", 0.1667, 0.6667, 0.4328], ["Si", 0.3333, 0.0, 0.4328], ["Si", 0.1667, 0.1667, 0.4328], ["Si", 0.3333, 0.5, 0.4328], ["Si", 0.5, 0.8333, 0.4328], ["Si", 0.5, 0.3333, 0.4328], ["Si", 0.6667, 0.6667, 0.4328], ["Si", 0.8333, 0.0, 0.4328], ["Si", 0.6667, 0.1667, 0.4328], ["Si", 0.8333, 0.5, 0.4328], ["Si", 0.0, 0.8333, 0.4328], ["Si", 0.0, 0.3333, 0.4328], ["C", 1.0, 0.5, 0.4192], ["C", 0.1667, 0.8333, 0.4192], ["C", 0.0, 0.0, 0.4192], ["C", 0.1667, 0.3333, 0.4192], ["C", 0.3333, 0.6667, 0.4192], ["C", 0.3333, 0.1667, 0.4192], ["C", 0.5, 0.5, 0.4192], ["C", 0.6667, 0.8333, 0.4192], ["C", 0.5, 1.0, 0.4192], ["C", 0.6667, 0.3333, 0.4192], ["C", 0.8333, 0.6667, 0.4192], ["C", 0.8333, 0.1667, 0.4192], ["Si", 1.0, 0.5, 0.3779], ["Si", 0.1667, 0.8333, 0.3779], ["Si", 0.0, 0.0, 0.3779], ["Si", 0.1667, 0.3333, 0.3779], ["Si", 0.3333, 0.6667, 0.3779], ["Si", 0.3333, 0.1667, 0.3779], ["Si", 0.5, 0.5, 0.3779], ["Si", 0.6667, 0.8333, 0.3779], ["Si", 0.5, 1.0, 0.3779], ["Si", 0.6667, 0.3333, 0.3779], ["Si", 0.8333, 0.6667, 0.3779], ["Si", 0.8333, 0.1667, 0.3779], ["C", 0.1667, 0.6667, 0.3641], ["C", 0.3333, 0.0, 0.3641], ["C", 0.1667, 0.1667, 0.3641], ["C", 0.3333, 0.5, 0.3641], ["C", 0.5, 0.8333, 0.3641], ["C", 0.5, 0.3333, 0.3641], ["C", 0.6667, 0.6667, 0.3641], ["C", 0.8333, 0.0, 0.3641], ["C", 0.6667, 0.1667, 0.3641], ["C", 0.8333, 0.5, 0.3641], ["C", 0.0, 0.8333, 0.3641], ["C", 0.0, 0.3333, 0.3641], ["H", 0.1667, 0.6667, 0.3408], ["H", 0.3333, 0.0, 0.3408], ["H", 0.1667, 0.1667, 0.3408], ["H", 0.3333, 0.5, 0.3408], ["H", 0.5, 0.8333, 0.3408], ["H", 0.5, 0.3333, 0.3408], ["H", 0.6667, 0.6667, 0.3408], ["H", 0.8333, 0.0, 0.3408], ["H", 0.6667, 0.1667, 0.3408], ["H", 0.8333, 0.5, 0.3408], ["H", 0.0, 0.8333, 0.3408], ["H", 0.0, 0.3333, 0.3408], ["Si", 0.9987, 0.5007, 0.0011], ["Si", 0.1632, 0.8343, 0.9987], ["Si", 0.9976, 0.0028, 0.9993], ["Si", 0.1692, 0.3373, 0.0005], ["Si", 0.3293, 0.6638, 0.0001], ["Si", 0.333, 0.1682, 0.9994], ["Si", 0.5021, 0.5037, 0.9987], ["Si", 0.6663, 0.8351, 0.0008], ["Si", 0.4987, 0.996, 0.9989], ["Si", 0.6611, 0.3276, 0.0006], ["Si", 0.8312, 0.6736, 0.9985], ["Si", 0.8339, 0.1701, 0.9996], ["C", 0.1652, 0.6693, 0.0136], ["C", 0.3325, 0.9998, 0.0126], ["C", 0.1659, 0.1675, 0.0134], ["C", 0.3342, 0.5014, 0.0141], ["C", 0.4971, 0.8314, 0.0138], ["C", 0.498, 0.3335, 0.0139], ["C", 0.6668, 0.6692, 0.0142], ["C", 0.8332, 0.0029, 0.0139], ["C", 0.6645, 0.1636, 0.0137], ["C", 0.8295, 0.5016, 0.0123], ["C", 0.9987, 0.8361, 0.0131], ["C", 0.0011, 0.3355, 0.0142], ["Si", 0.1662, 0.667, 0.0548], ["Si", 0.3333, 1.0, 0.0542], ["Si", 0.1666, 0.1667, 0.0546], ["Si", 0.3339, 0.5003, 0.0548], ["Si", 0.4994, 0.833, 0.0548], ["Si", 0.4993, 0.3333, 0.0547], ["Si", 0.6668, 0.6669, 0.0548], ["Si", 0.8336, 0.0005, 0.0548], ["Si", 0.6659, 0.1656, 0.0547], ["Si", 0.8329, 0.5006, 0.0544], ["Si", 0.9996, 0.8338, 0.0544], ["Si", 0.0003, 0.3339, 0.0551], ["C", 0.1667, 0.5, 0.0685], ["C", 0.3333, 0.8333, 0.0685], ["C", 0.1667, 1.0, 0.0685], ["C", 0.3333, 0.3333, 0.0685], ["C", 0.5, 0.6667, 0.0685], ["C", 0.5, 0.1667, 0.0685], ["C", 0.6667, 0.5, 0.0685], ["C", 0.8333, 0.8333, 0.0685], ["C", 0.6667, 1.0, 0.0685], ["C", 0.8333, 0.3333, 0.0685], ["C", 0.0, 0.6667, 0.0685], ["C", 0.0, 0.1667, 0.0685], ["Si", 0.1667, 0.5, 0.1098], ["Si", 0.3333, 0.8333, 0.1098], ["Si", 0.1667, 1.0, 0.1098], ["Si", 0.3333, 0.3333, 0.1098], ["Si", 0.5, 0.6667, 0.1098], ["Si", 0.5, 0.1667, 0.1098], ["Si", 0.6667, 0.5, 0.1098], ["Si", 0.8333, 0.8333, 0.1098], ["Si", 0.6667, 1.0, 0.1098], ["Si", 0.8333, 0.3333, 0.1098], ["Si", 0.0, 0.6667, 0.1098], ["Si", 0.0, 0.1667, 0.1098], ["C", 0.1667, 0.6667, 0.1235], ["C", 0.3333, 0.0, 0.1235], ["C", 0.1667, 0.1667, 0.1235], ["C", 0.3333, 0.5, 0.1235], ["C", 0.5, 0.8333, 0.1235], ["C", 0.5, 0.3333, 0.1235], ["C", 0.6667, 0.6667, 0.1235], ["C", 0.8333, 0.0, 0.1235], ["C", 0.6667, 0.1667, 0.1235], ["C", 0.8333, 0.5, 0.1235], ["C", 0.0, 0.8333, 0.1235], ["C", 0.0, 0.3333, 0.1235], ["Si", 0.1667, 0.6667, 0.1647], ["Si", 0.3333, 0.0, 0.1647], ["Si", 0.1667, 0.1667, 0.1647], ["Si", 0.3333, 0.5, 0.1647], ["Si", 0.5, 0.8333, 0.1647], ["Si", 0.5, 0.3333, 0.1647], ["Si", 0.6667, 0.6667, 0.1647], ["Si", 0.8333, 0.0, 0.1647], ["Si", 0.6667, 0.1667, 0.1647], ["Si", 0.8333, 0.5, 0.1647], ["Si", 0.0, 0.8333, 0.1647], ["Si", 0.0, 0.3333, 0.1647], ["C", 1.0, 0.5, 0.1783], ["C", 0.1667, 0.8333, 0.1783], ["C", 0.0, 0.0, 0.1783], ["C", 0.1667, 0.3333, 0.1783], ["C", 0.3333, 0.6667, 0.1783], ["C", 0.3333, 0.1667, 0.1783], ["C", 0.5, 0.5, 0.1783], ["C", 0.6667, 0.8333, 0.1783], ["C", 0.5, 1.0, 0.1783], ["C", 0.6667, 0.3333, 0.1783], ["C", 0.8333, 0.6667, 0.1783], ["C", 0.8333, 0.1667, 0.1783], ["Si", 1.0, 0.5, 0.2196], ["Si", 0.1667, 0.8333, 0.2196], ["Si", 0.0, 0.0, 0.2196], ["Si", 0.1667, 0.3333, 0.2196], ["Si", 0.3333, 0.6667, 0.2196], ["Si", 0.3333, 0.1667, 0.2196], ["Si", 0.5, 0.5, 0.2196], ["Si", 0.6667, 0.8333, 0.2196], ["Si", 0.5, 1.0, 0.2196], ["Si", 0.6667, 0.3333, 0.2196], ["Si", 0.8333, 0.6667, 0.2196], ["Si", 0.8333, 0.1667, 0.2196], ["C", 0.1667, 0.6667, 0.2333], ["C", 0.3333, 0.0, 0.2333], ["C", 0.1667, 0.1667, 0.2333], ["C", 0.3333, 0.5, 0.2333], ["C", 0.5, 0.8333, 0.2333], ["C", 0.5, 0.3333, 0.2333], ["C", 0.6667, 0.6667, 0.2333], ["C", 0.8333, 0.0, 0.2333], ["C", 0.6667, 0.1667, 0.2333], ["C", 0.8333, 0.5, 0.2333], ["C", 0.0, 0.8333, 0.2333], ["C", 0.0, 0.3333, 0.2333], ["H", 0.1667, 0.6667, 0.2566], ["H", 0.3333, 0.0, 0.2566], ["H", 0.1667, 0.1667, 0.2566], ["H", 0.3333, 0.5, 0.2566], ["H", 0.5, 0.8333, 0.2566], ["H", 0.5, 0.3333, 0.2566], ["H", 0.6667, 0.6667, 0.2566], ["H", 0.8333, 0.0, 0.2566], ["H", 0.6667, 0.1667, 0.2566], ["H", 0.8333, 0.5, 0.2566], ["H", 0.0, 0.8333, 0.2566], ["H", 0.0, 0.3333, 0.2566], ["Sc", 0.0044, 0.2183, 0.9373], ["Sc", 0.6933, 0.9991, 0.8862], ["O", 0.6662, 0.3344, 0.6344], ["O", 0.1625, 0.8267, 0.6334], ["Sc", 0.0206, 0.0722, 0.8797], ["O", 0.4864, 0.5001, 0.6311], ["O", 0.9605, 0.6021, 0.7524], ["O", 0.5606, 0.8985, 0.7444], ["Sc", 0.5085, 0.1443, 0.9345], ["Sc", 0.992, 0.8262, 0.6607], ["Sc", 0.3437, 0.9049, 0.8788], ["O", 0.5247, 0.9334, 0.8535], ["Sc", 0.431, 0.782, 0.8169], ["Nd", 0.54, 0.6473, 0.8668], ["Sc", 0.1353, 0.7579, 0.7712], ["O", 0.165, 0.1765, 0.9154], ["N", 0.6603, 0.9864, 0.6862], ["O", 0.8529, 0.0895, 0.8556], ["Sc", 0.5119, 0.8337, 0.6582], ["O", 0.1467, 0.9553, 0.7865], ["O", 0.8551, 0.8472, 0.6873], ["O", 0.6671, 0.8415, 0.9654], ["O", 0.8744, 0.0531, 0.9117], ["O", 0.637, 0.1342, 0.9031], ["Sc", 0.9976, 0.3362, 0.6649], ["O", 0.3929, 0.1117, 0.8607], ["O", 0.3049, 0.1907, 0.7417], ["O", 0.2033, 0.2328, 0.8568], ["O", 0.9878, 0.8755, 0.9034], ["O", 0.4993, 0.9851, 0.963], ["O", 0.6495, 0.3121, 0.9652], ["O", 0.022, 0.6081, 0.8765], ["Sc", 0.4022, 0.2898, 0.8775], ["O", 0.8386, 0.1728, 0.635], ["O", 0.8475, 0.6675, 0.8277], ["O", 0.5973, 0.7447, 0.8137], ["O", 0.1669, 0.9984, 0.6812], ["N", 0.509, 0.5039, 0.9623], ["O", 0.3211, 0.0109, 0.914], ["Sc", 0.8335, 0.9992, 0.6635], ["O", 0.3376, 0.8335, 0.6815], ["Sc", 0.8747, 0.5108, 0.7154], ["Nd", 0.0783, 0.9899, 0.7297], ["Sc", 0.2178, 0.0421, 0.8304], ["O", 0.267, 0.902, 0.7404], ["O", 0.9873, 0.6623, 0.6845], ["O", 0.0091, 0.9567, 0.8437], ["Sc", 0.1582, 0.6604, 0.6632], ["N", 0.5091, 0.0066, 0.6348], ["O", 0.3305, 0.6609, 0.6337], ["Sc", 0.8096, 0.8576, 0.9333], ["Sc", 0.4842, 0.7974, 0.939], ["O", 0.4234, 0.2004, 0.8068], ["O", 0.4872, 0.1388, 0.6875], ["Sc", 0.6786, 0.4854, 0.9423], ["N", 0.7291, 0.2833, 0.8247], ["O", 0.0293, 0.3974, 0.8438], ["O", 0.6659, 0.4737, 0.7138], ["Sc", 0.1912, 0.4157, 0.8719], ["Sc", 0.136, 0.6185, 0.8376], ["Nd", 0.6597, 0.5212, 0.6631], ["Sc", 0.1575, 0.9983, 0.9356], ["O", 0.3292, 0.1652, 0.9633], ["N", 0.3173, 0.6187, 0.85], ["O", 0.2268, 0.681, 0.7963], ["O", 0.8469, 0.4996, 0.9209], ["O", 0.5517, 0.1589, 0.7447], ["Sc", 0.6676, 0.1707, 0.6642], ["Sc", 0.3477, 0.3603, 0.9376], ["N", 0.1927, 0.8454, 0.8453], ["O", 0.8335, 0.0963, 0.7875], ["O", 0.1513, 0.8315, 0.9631], ["O", 0.8424, 0.6792, 0.6318], ["O", 0.3681, 0.4553, 0.8964], ["Sc", 0.883, 0.2243, 0.823], ["O", 0.5186, 0.6584, 0.6815], ["O", 0.8492, 0.1856, 0.9649], ["O", 0.5123, 0.3268, 0.9163], ["Nd", 0.8337, 0.3692, 0.8824], ["O", 0.3232, 0.1557, 0.6319], ["Sc", 0.4709, 0.2796, 0.715], ["O", 0.0037, 0.001, 0.6335], ["Nd", 0.6645, 0.7829, 0.722], ["O", 0.1728, 0.5027, 0.6825], ["O", 0.0141, 0.499, 0.6339], ["O", 0.9937, 0.0058, 0.9632], ["Nd", 0.6636, 0.4517, 0.8107], ["O", 0.3179, 0.6592, 0.9646], ["Sc", 0.5306, 0.1107, 0.8312], ["Sc", 0.4578, 0.9642, 0.7165], ["O", 0.8248, 0.684, 0.9627], ["O", 0.0159, 0.1685, 0.6822], ["Sc", 0.9884, 0.7685, 0.8628], ["O", 0.3286, 0.7604, 0.9097], ["O", 0.0479, 0.3797, 0.9071], ["O", 0.3687, 0.3385, 0.6826], ["O", 0.4813, 0.982, 0.7953], ["Nd", 0.1012, 0.6227, 0.9309], ["Sc", 0.3641, 0.0846, 0.7707], ["Sc", 0.3443, 0.5007, 0.6635], ["O", 0.1717, 0.3339, 0.634], ["Nd", 0.8459, 0.8794, 0.8035], ["O", 0.5655, 0.4415, 0.8541], ["Sc", 0.6522, 0.0709, 0.7692], ["Sc", 0.3401, 0.0026, 0.6568], ["N", 0.6328, 0.8027, 0.9068], ["Sc", 0.1863, 0.1775, 0.661], ["O", 0.861, 0.8632, 0.7526], ["O", 0.1755, 0.34, 0.9648], ["O", 0.8383, 0.3397, 0.6879], ["O", 0.68, 0.8459, 0.6328]]}, "structure_after_r2scan": {"lattice_angstrom": [[9.228, 5.328, 0.0], [-9.228, 5.328, 0.0], [0.0, 0.0, 45.869]], "sites_fractional": [["Si", 0.0021, 0.4991, 0.5982], ["Si", 0.1676, 0.8317, 0.5966], ["Si", 0.0016, 0.0004, 0.5971], ["Si", 0.1683, 0.3331, 0.5976], ["Si", 0.3341, 0.6653, 0.5973], ["Si", 0.3334, 0.1649, 0.5966], ["Si", 0.4978, 0.4989, 0.5959], ["Si", 0.6698, 0.8341, 0.5971], ["Si", 0.5038, 0.0014, 0.5982], ["Si", 0.6668, 0.3339, 0.5989], ["Si", 0.8351, 0.6673, 0.5963], ["Si", 0.8342, 0.1676, 0.5981], ["C", 0.1676, 0.6658, 0.5839], ["C", 0.3345, 0.9986, 0.5836], ["C", 0.1673, 0.1669, 0.5837], ["C", 0.3319, 0.4993, 0.5832], ["C", 0.5013, 0.8324, 0.584], ["C", 0.5006, 0.3325, 0.5839], ["C", 0.6674, 0.6662, 0.5834], ["C", 0.8356, 0.0018, 0.584], ["C", 0.6693, 0.169, 0.5843], ["C", 0.8348, 0.4994, 0.5845], ["C", 0.002, 0.8343, 0.5835], ["C", 0.0011, 0.3326, 0.5844], ["Si", 0.1668, 0.6664, 0.5426], ["Si", 0.3336, 0.9995, 0.5426], ["Si", 0.1665, 0.1667, 0.5425], ["Si", 0.3326, 0.4998, 0.5423], ["Si", 0.5, 0.833, 0.5428], ["Si", 0.5004, 0.3329, 0.5427], ["Si", 0.6666, 0.6665, 0.5424], ["Si", 0.8337, 0.0006, 0.5427], ["Si", 0.6672, 0.1673, 0.543], ["Si", 0.8334, 0.4993, 0.543], ["Si", 0.0005, 0.8337, 0.5424], ["Si", 1.0, 0.333, 0.5429], ["C", 0.1667, 0.5, 0.5289], ["C", 0.3333, 0.8333, 0.5289], ["C", 0.1667, 1.0, 0.5289], ["C", 0.3333, 0.3333, 0.5289], ["C", 0.5, 0.6667, 0.5289], ["C", 0.5, 0.1667, 0.5289], ["C", 0.6667, 0.5, 0.5289], ["C", 0.8333, 0.8333, 0.5289], ["C", 0.6667, 1.0, 0.5289], ["C", 0.8333, 0.3333, 0.5289], ["C", 0.0, 0.6667, 0.5289], ["C", 0.0, 0.1667, 0.5289], ["Si", 0.1667, 0.5, 0.4877], ["Si", 0.3333, 0.8333, 0.4877], ["Si", 0.1667, 1.0, 0.4877], ["Si", 0.3333, 0.3333, 0.4877], ["Si", 0.5, 0.6667, 0.4877], ["Si", 0.5, 0.1667, 0.4877], ["Si", 0.6667, 0.5, 0.4877], ["Si", 0.8333, 0.8333, 0.4877], ["Si", 0.6667, 1.0, 0.4877], ["Si", 0.8333, 0.3333, 0.4877], ["Si", 0.0, 0.6667, 0.4877], ["Si", 0.0, 0.1667, 0.4877], ["C", 0.1667, 0.6667, 0.4739], ["C", 0.3333, 0.0, 0.4739], ["C", 0.1667, 0.1667, 0.4739], ["C", 0.3333, 0.5, 0.4739], ["C", 0.5, 0.8333, 0.4739], ["C", 0.5, 0.3333, 0.4739], ["C", 0.6667, 0.6667, 0.4739], ["C", 0.8333, 0.0, 0.4739], ["C", 0.6667, 0.1667, 0.4739], ["C", 0.8333, 0.5, 0.4739], ["C", 0.0, 0.8333, 0.4739], ["C", 0.0, 0.3333, 0.4739], ["Si", 0.1667, 0.6667, 0.4328], ["Si", 0.3333, 0.0, 0.4328], ["Si", 0.1667, 0.1667, 0.4328], ["Si", 0.3333, 0.5, 0.4328], ["Si", 0.5, 0.8333, 0.4328], ["Si", 0.5, 0.3333, 0.4328], ["Si", 0.6667, 0.6667, 0.4328], ["Si", 0.8333, 0.0, 0.4328], ["Si", 0.6667, 0.1667, 0.4328], ["Si", 0.8333, 0.5, 0.4328], ["Si", 0.0, 0.8333, 0.4328], ["Si", 0.0, 0.3333, 0.4328], ["C", 1.0, 0.5, 0.4192], ["C", 0.1667, 0.8333, 0.4192], ["C", 0.0, 0.0, 0.4192], ["C", 0.1667, 0.3333, 0.4192], ["C", 0.3333, 0.6667, 0.4192], ["C", 0.3333, 0.1667, 0.4192], ["C", 0.5, 0.5, 0.4192], ["C", 0.6667, 0.8333, 0.4192], ["C", 0.5, 1.0, 0.4192], ["C", 0.6667, 0.3333, 0.4192], ["C", 0.8333, 0.6667, 0.4192], ["C", 0.8333, 0.1667, 0.4192], ["Si", 1.0, 0.5, 0.3779], ["Si", 0.1667, 0.8333, 0.3779], ["Si", 0.0, 0.0, 0.3779], ["Si", 0.1667, 0.3333, 0.3779], ["Si", 0.3333, 0.6667, 0.3779], ["Si", 0.3333, 0.1667, 0.3779], ["Si", 0.5, 0.5, 0.3779], ["Si", 0.6667, 0.8333, 0.3779], ["Si", 0.5, 1.0, 0.3779], ["Si", 0.6667, 0.3333, 0.3779], ["Si", 0.8333, 0.6667, 0.3779], ["Si", 0.8333, 0.1667, 0.3779], ["C", 0.1667, 0.6667, 0.3641], ["C", 0.3333, 0.0, 0.3641], ["C", 0.1667, 0.1667, 0.3641], ["C", 0.3333, 0.5, 0.3641], ["C", 0.5, 0.8333, 0.3641], ["C", 0.5, 0.3333, 0.3641], ["C", 0.6667, 0.6667, 0.3641], ["C", 0.8333, 0.0, 0.3641], ["C", 0.6667, 0.1667, 0.3641], ["C", 0.8333, 0.5, 0.3641], ["C", 0.0, 0.8333, 0.3641], ["C", 0.0, 0.3333, 0.3641], ["H", 0.1667, 0.6667, 0.3408], ["H", 0.3333, 0.0, 0.3408], ["H", 0.1667, 0.1667, 0.3408], ["H", 0.3333, 0.5, 0.3408], ["H", 0.5, 0.8333, 0.3408], ["H", 0.5, 0.3333, 0.3408], ["H", 0.6667, 0.6667, 0.3408], ["H", 0.8333, 0.0, 0.3408], ["H", 0.6667, 0.1667, 0.3408], ["H", 0.8333, 0.5, 0.3408], ["H", 0.0, 0.8333, 0.3408], ["H", 0.0, 0.3333, 0.3408], ["Si", 0.9968, 0.4986, 0.008], ["Si", 0.1616, 0.8334, 0.9981], ["Si", 0.9976, 0.0026, 0.9993], ["Si", 0.1713, 0.3362, 0.0007], ["Si", 0.3292, 0.6612, 0.9997], ["Si", 0.3325, 0.1667, 0.9994], ["Si", 0.5027, 0.503, 0.9987], ["Si", 0.666, 0.8344, 0.0007], ["Si", 0.4977, 0.9944, 0.9988], ["Si", 0.6593, 0.3251, 0.0006], ["Si", 0.8309, 0.6747, 0.9984], ["Si", 0.8321, 0.1682, 0.9997], ["C", 0.164, 0.6676, 0.0132], ["C", 0.3314, 0.9978, 0.0124], ["C", 0.1657, 0.1667, 0.0135], ["C", 0.3343, 0.5007, 0.0141], ["C", 0.4959, 0.8296, 0.0135], ["C", 0.498, 0.3325, 0.014], ["C", 0.6669, 0.6689, 0.0143], ["C", 0.8328, 0.0023, 0.0138], ["C", 0.6639, 0.1626, 0.0137], ["C", 0.8291, 0.5005, 0.012], ["C", 0.9988, 0.8355, 0.013], ["C", 0.001, 0.3339, 0.0143], ["Si", 0.1671, 0.6676, 0.0554], ["Si", 0.3329, 0.9998, 0.054], ["Si", 0.1669, 0.1665, 0.0546], ["Si", 0.3345, 0.5003, 0.0547], ["Si", 0.4994, 0.8324, 0.0545], ["Si", 0.4989, 0.3326, 0.0546], ["Si", 0.6668, 0.6673, 0.0547], ["Si", 0.8331, 0.0001, 0.0546], ["Si", 0.6651, 0.1647, 0.0546], ["Si", 0.8317, 0.5004, 0.0552], ["Si", 0.9995, 0.8343, 0.0543], ["Si", 0.0004, 0.3327, 0.0558], ["C", 0.1667, 0.5, 0.0685], ["C", 0.3333, 0.8333, 0.0685], ["C", 0.1667, 1.0, 0.0685], ["C", 0.3333, 0.3333, 0.0685], ["C", 0.5, 0.6667, 0.0685], ["C", 0.5, 0.1667, 0.0685], ["C", 0.6667, 0.5, 0.0685], ["C", 0.8333, 0.8333, 0.0685], ["C", 0.6667, 1.0, 0.0685], ["C", 0.8333, 0.3333, 0.0685], ["C", 0.0, 0.6667, 0.0685], ["C", 0.0, 0.1667, 0.0685], ["Si", 0.1667, 0.5, 0.1098], ["Si", 0.3333, 0.8333, 0.1098], ["Si", 0.1667, 1.0, 0.1098], ["Si", 0.3333, 0.3333, 0.1098], ["Si", 0.5, 0.6667, 0.1098], ["Si", 0.5, 0.1667, 0.1098], ["Si", 0.6667, 0.5, 0.1098], ["Si", 0.8333, 0.8333, 0.1098], ["Si", 0.6667, 1.0, 0.1098], ["Si", 0.8333, 0.3333, 0.1098], ["Si", 0.0, 0.6667, 0.1098], ["Si", 0.0, 0.1667, 0.1098], ["C", 0.1667, 0.6667, 0.1235], ["C", 0.3333, 0.0, 0.1235], ["C", 0.1667, 0.1667, 0.1235], ["C", 0.3333, 0.5, 0.1235], ["C", 0.5, 0.8333, 0.1235], ["C", 0.5, 0.3333, 0.1235], ["C", 0.6667, 0.6667, 0.1235], ["C", 0.8333, 0.0, 0.1235], ["C", 0.6667, 0.1667, 0.1235], ["C", 0.8333, 0.5, 0.1235], ["C", 0.0, 0.8333, 0.1235], ["C", 0.0, 0.3333, 0.1235], ["Si", 0.1667, 0.6667, 0.1647], ["Si", 0.3333, 0.0, 0.1647], ["Si", 0.1667, 0.1667, 0.1647], ["Si", 0.3333, 0.5, 0.1647], ["Si", 0.5, 0.8333, 0.1647], ["Si", 0.5, 0.3333, 0.1647], ["Si", 0.6667, 0.6667, 0.1647], ["Si", 0.8333, 0.0, 0.1647], ["Si", 0.6667, 0.1667, 0.1647], ["Si", 0.8333, 0.5, 0.1647], ["Si", 0.0, 0.8333, 0.1647], ["Si", 0.0, 0.3333, 0.1647], ["C", 1.0, 0.5, 0.1783], ["C", 0.1667, 0.8333, 0.1783], ["C", 0.0, 0.0, 0.1783], ["C", 0.1667, 0.3333, 0.1783], ["C", 0.3333, 0.6667, 0.1783], ["C", 0.3333, 0.1667, 0.1783], ["C", 0.5, 0.5, 0.1783], ["C", 0.6667, 0.8333, 0.1783], ["C", 0.5, 1.0, 0.1783], ["C", 0.6667, 0.3333, 0.1783], ["C", 0.8333, 0.6667, 0.1783], ["C", 0.8333, 0.1667, 0.1783], ["Si", 1.0, 0.5, 0.2196], ["Si", 0.1667, 0.8333, 0.2196], ["Si", 0.0, 0.0, 0.2196], ["Si", 0.1667, 0.3333, 0.2196], ["Si", 0.3333, 0.6667, 0.2196], ["Si", 0.3333, 0.1667, 0.2196], ["Si", 0.5, 0.5, 0.2196], ["Si", 0.6667, 0.8333, 0.2196], ["Si", 0.5, 1.0, 0.2196], ["Si", 0.6667, 0.3333, 0.2196], ["Si", 0.8333, 0.6667, 0.2196], ["Si", 0.8333, 0.1667, 0.2196], ["C", 0.1667, 0.6667, 0.2333], ["C", 0.3333, 0.0, 0.2333], ["C", 0.1667, 0.1667, 0.2333], ["C", 0.3333, 0.5, 0.2333], ["C", 0.5, 0.8333, 0.2333], ["C", 0.5, 0.3333, 0.2333], ["C", 0.6667, 0.6667, 0.2333], ["C", 0.8333, 0.0, 0.2333], ["C", 0.6667, 0.1667, 0.2333], ["C", 0.8333, 0.5, 0.2333], ["C", 0.0, 0.8333, 0.2333], ["C", 0.0, 0.3333, 0.2333], ["H", 0.1667, 0.6667, 0.2566], ["H", 0.3333, 0.0, 0.2566], ["H", 0.1667, 0.1667, 0.2566], ["H", 0.3333, 0.5, 0.2566], ["H", 0.5, 0.8333, 0.2566], ["H", 0.5, 0.3333, 0.2566], ["H", 0.6667, 0.6667, 0.2566], ["H", 0.8333, 0.0, 0.2566], ["H", 0.6667, 0.1667, 0.2566], ["H", 0.8333, 0.5, 0.2566], ["H", 0.0, 0.8333, 0.2566], ["H", 0.0, 0.3333, 0.2566], ["Sc", 0.0061, 0.2157, 0.9377], ["Sc", 0.6945, 0.999, 0.8867], ["O", 0.6655, 0.338, 0.6349], ["O", 0.1638, 0.8254, 0.6333], ["Sc", 0.0217, 0.071, 0.8798], ["O", 0.4868, 0.4983, 0.6312], ["O", 0.9715, 0.6013, 0.7509], ["O", 0.5602, 0.8865, 0.7447], ["Sc", 0.5137, 0.1453, 0.9347], ["Sc", 0.9932, 0.8235, 0.66], ["Sc", 0.3463, 0.9091, 0.8785], ["O", 0.5273, 0.9361, 0.8541], ["Sc", 0.4398, 0.7815, 0.8178], ["Nd", 0.5431, 0.6428, 0.867], ["Sc", 0.1451, 0.7514, 0.771], ["O", 0.167, 0.1765, 0.9155], ["N", 0.6595, 0.981, 0.6868], ["O", 0.861, 0.1039, 0.8583], ["Sc", 0.5119, 0.8311, 0.6579], ["O", 0.1541, 0.9485, 0.7857], ["O", 0.8519, 0.8399, 0.6857], ["O", 0.6676, 0.8422, 0.9653], ["O", 0.8757, 0.05, 0.9124], ["O", 0.6464, 0.1401, 0.9039], ["Sc", 0.9992, 0.3351, 0.6644], ["O", 0.3942, 0.1115, 0.8597], ["O", 0.3059, 0.1794, 0.7409], ["O", 0.2048, 0.2326, 0.8574], ["O", 0.992, 0.8767, 0.9031], ["O", 0.4987, 0.9833, 0.963], ["O", 0.6523, 0.3139, 0.9652], ["O", 0.0301, 0.6125, 0.8772], ["Sc", 0.3996, 0.2838, 0.8788], ["O", 0.8376, 0.1714, 0.6348], ["O", 0.846, 0.6679, 0.8283], ["O", 0.6072, 0.7464, 0.8165], ["O", 0.1665, 0.9944, 0.6814], ["N", 0.5113, 0.5045, 0.9624], ["O", 0.326, 0.0179, 0.9136], ["Sc", 0.8342, 0.9976, 0.6628], ["O", 0.3396, 0.8312, 0.6812], ["Sc", 0.8758, 0.5075, 0.7145], ["Nd", 0.0891, 0.9682, 0.7304], ["Sc", 0.2186, 0.0388, 0.8294], ["O", 0.2721, 0.8951, 0.7399], ["O", 0.9885, 0.661, 0.6843], ["O", 0.0086, 0.957, 0.8428], ["Sc", 0.1598, 0.6584, 0.6629], ["N", 0.5101, 0.0052, 0.6349], ["O", 0.332, 0.6595, 0.6337], ["Sc", 0.8111, 0.8555, 0.9333], ["Sc", 0.484, 0.7919, 0.9391], ["O", 0.4323, 0.2017, 0.8059], ["O", 0.4893, 0.1352, 0.6874], ["Sc", 0.6818, 0.4856, 0.9416], ["N", 0.7366, 0.2885, 0.8288], ["O", 0.0367, 0.4011, 0.8445], ["O", 0.6673, 0.4714, 0.7123], ["Sc", 0.1972, 0.4157, 0.8722], ["Sc", 0.1441, 0.62, 0.8382], ["Nd", 0.6601, 0.531, 0.6631], ["Sc", 0.1596, 0.9973, 0.9355], ["O", 0.3285, 0.1633, 0.9635], ["N", 0.3253, 0.6201, 0.8506], ["O", 0.2371, 0.6802, 0.7972], ["O", 0.8521, 0.5013, 0.9211], ["O", 0.5583, 0.1509, 0.7444], ["Sc", 0.6691, 0.1746, 0.6633], ["Sc", 0.3495, 0.3598, 0.9381], ["N", 0.1938, 0.8461, 0.8451], ["O", 0.8302, 0.0869, 0.7904], ["O", 0.1478, 0.8233, 0.9625], ["O", 0.8407, 0.6762, 0.6319], ["O", 0.3707, 0.4559, 0.8971], ["Sc", 0.8883, 0.226, 0.824], ["O", 0.5218, 0.6534, 0.6816], ["O", 0.8531, 0.1915, 0.9651], ["O", 0.5128, 0.326, 0.9172], ["Nd", 0.8467, 0.3665, 0.8829], ["O", 0.3212, 0.152, 0.6321], ["Sc", 0.4707, 0.2769, 0.7138], ["O", 0.0036, 0.9993, 0.6335], ["Nd", 0.6736, 0.7888, 0.7202], ["O", 0.1742, 0.5008, 0.6823], ["O", 0.0154, 0.498, 0.6338], ["O", 0.9961, 0.0068, 0.9633], ["Nd", 0.6622, 0.4461, 0.8139], ["O", 0.3111, 0.6541, 0.9643], ["Sc", 0.5364, 0.1121, 0.8314], ["Sc", 0.4671, 0.9611, 0.7158], ["O", 0.8245, 0.6831, 0.9629], ["O", 0.0132, 0.1663, 0.6815], ["Sc", 0.988, 0.7677, 0.8624], ["O", 0.3333, 0.7681, 0.9098], ["O", 0.0531, 0.3828, 0.908], ["O", 0.3685, 0.3349, 0.6825], ["O", 0.4889, 0.9816, 0.7957], ["Nd", 0.1074, 0.6244, 0.9281], ["Sc", 0.3731, 0.0816, 0.7702], ["Sc", 0.345, 0.4976, 0.6634], ["O", 0.1724, 0.3318, 0.634], ["Nd", 0.8472, 0.8709, 0.8027], ["O", 0.5616, 0.4386, 0.856], ["Sc", 0.6553, 0.0592, 0.7688], ["Sc", 0.3407, 0.0006, 0.657], ["N", 0.6341, 0.7996, 0.9069], ["Sc", 0.1844, 0.1737, 0.6614], ["O", 0.8645, 0.8579, 0.7524], ["O", 0.1761, 0.3388, 0.9651], ["O", 0.84, 0.3358, 0.6878], ["O", 0.6794, 0.8435, 0.6327]]}, "definitions": "The barrier for holes is the channel's valence edge less the insulator's, and that for electrons is the insulator's conduction edge less the channel's. By our own rule, the glass's valence edge passes over one filled level for every 20 anions, which in oxides usually puts it 0.2 to 0.7 eV under the highest, and with nitrogen can put it further. Its conduction edge passes over up to as many empty levels that are spread over fewer than ten atoms.", "run_times": ["r²SCAN and HSE06 on the channel's crystal in our DFT code (8 atoms): 8 s on 16 vCPUs (Intel Xeon).", "melt, quench and vibrations of the glass with PET-MAD, 6 runs (107 atoms): 1,344 to 2,649 s each on 4 vCPUs (AMD EPYC, Intel Xeon).", "r²SCAN relaxation of the glass in our DFT code, 6 runs (107 atoms): 160 to 1,058 s each on 16 vCPUs (AMD EPYC, Intel Xeon).", "levels of the glass in our DFT code, once with HSE06 and twice with dielectric-dependent PBE0, 6 runs (107 atoms): 272 to 706 s each on 16 vCPUs (AMD EPYC, Intel Xeon).", "melt and quench of the insulator on the channel with PET-MAD, 10 runs (279 atoms): 768 to 2,705 s each on 16 vCPUs (AMD EPYC, Intel Xeon).", "r²SCAN relaxation of the stack in our DFT code, 10 runs (375 atoms): 224 to 622 s each on 16 vCPUs (AMD EPYC, Intel Xeon)."]}